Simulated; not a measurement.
{"formula": "Ba2MgHfS5", "space_group": "Cmc2_1", "property": "electric field gradients and quadrupole couplings", "method": {"name": "r²SCAN+rVV10", "program": "dft", "known_error": "In our tests on 74 crystals, 83 quadrupole couplings of various elements lay typically 10% from the measured ones, and within 25% four times in five, though small ones can be far off."}, "notes": ["The gradients are for atoms at rest. Vzz is the tensor's principal value of largest size. A coupling is the size of eQVzz/h, for the isotope's tabulated quadrupole moment Q (Stone, IAEA, INDC(NDS)-0833, 2021). A site's number counts its element's sites in the structure's order.", "Spin–orbit coupling is left out, which can move the gradients at and beside Hf. In our tests it moved some heavy elements' by next to nothing, and Bi's in Bi₂Se₃ by over half.", "The remaining notes are on the crystal's structure and ground state.", "The gap in r²SCAN+rVV10 is typically 20 to 30% too narrow, by our tests."], "caution": "Some of these results are doubtful; see the notes after them.", "structure": {"cell": {"a": 3.996, "b": 17.667, "c": 12.826}, "sites": [["Ba", "4a", 0, 0.1072, 0], ["Ba", "4a", 0, 0.1305, 0.3771], ["Mg", "4a", 0, 0.4444, 0.2342], ["Hf", "4a", 0, 0.2119, 0.6662], ["S", "4a", 0, 0.0661, 0.6308], ["S", "4a", 0, 0.2826, 0.0362], ["S", "4a", 0, 0.3067, 0.2998], ["S", "4a", 0, 0.3502, 0.6836], ["S", "4a", 0, 0.5017, 0.4003]], "relaxed_in": "r²SCAN+rVV10", "starting_structure": "a calculated one from the Alexandria database"}, "values": {"sites": {"Ba1": {"Vzz_1e21_V_per_m2": -13.6, "asymmetry": 0.42, "isotope": "137Ba", "quadrupole_coupling_size_MHz": 77.7, "highest_NQR_line_MHz": 40.0}, "Ba2": {"Vzz_1e21_V_per_m2": -4.62, "asymmetry": 0.55, "isotope": "137Ba", "quadrupole_coupling_size_MHz": 26.4, "highest_NQR_line_MHz": 13.8}, "Mg": {"Vzz_1e21_V_per_m2": 2.4, "asymmetry": 0.46, "Vzz_axis": "towards a neighbouring S", "isotope": "25Mg", "quadrupole_coupling_size_MHz": 11.6, "highest_NQR_line_MHz": 3.34}, "Hf": {"Vzz_1e21_V_per_m2": -20.4, "asymmetry": 0.58, "isotope": "177Hf", "quadrupole_coupling_size_MHz": 1663, "highest_NQR_line_MHz": 344}, "S1": {"Vzz_1e21_V_per_m2": 1.67, "asymmetry": 0.01, "isotope": "33S", "quadrupole_coupling_size_MHz": 2.81, "highest_NQR_line_MHz": 1.4}, "S2": {"Vzz_1e21_V_per_m2": -4.9, "asymmetry": 0.93, "isotope": "33S", "quadrupole_coupling_size_MHz": 8.23, "highest_NQR_line_MHz": 4.68}, "S3": {"Vzz_1e21_V_per_m2": 3.66, "asymmetry": 0.51, "isotope": "33S", "quadrupole_coupling_size_MHz": 6.13, "highest_NQR_line_MHz": 3.2}, "S4": {"Vzz_1e21_V_per_m2": 1.53, "asymmetry": 0.82, "isotope": "33S", "quadrupole_coupling_size_MHz": 2.57, "highest_NQR_line_MHz": 1.42}, "S5": {"Vzz_1e21_V_per_m2": 2.35, "asymmetry": 0.58, "isotope": "33S", "quadrupole_coupling_size_MHz": 3.94, "highest_NQR_line_MHz": 2.08}}}, "ground_state": {"method": "r²SCAN+rVV10", "program": "dft", "energy_above_hull_meV_per_atom": 55, "magnetic_order": "none"}, "notes_on_the_results": {"notes": ["Where the asymmetry is near 1, Vzz's sign and axis say little."]}, "run_times": {"this_property": ["r²SCAN+rVV10 single point with electric field gradients (18 atoms, 120 k-points): 22 s on 16 vCPUs (AMD EPYC)."]}}